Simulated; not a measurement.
{"formula": "CaZn2N2", "space_group": "P-3m1", "property": "relaxed structure and ground state", "method": {"name": "RPBE", "program": "dft", "in_general": "The crystal is relaxed with density functional theory in a plane-wave PAW code, using RPBE, a GGA functional, with spin. DFT starts from a learned potential's guess (PET-MAD or PET-OMat) where that lies near the starting structure, and from the starting structure too where the guess goes far. A few collinear magnetic orders are tried wherever a moment survives, and the relaxation keeps the starting symmetry unless such an order lowers it. All this is at 0 K, for perfectly ordered crystals, without zero-point energy, spin–orbit coupling, a Hubbard U or long-range dispersion forces."}, "values": {"volume_Å3_per_atom": 13.04, "density_g_per_cm3": 5.06, "formation_energy_eV_per_atom": -0.226, "band_gap_eV": 0.55, "least_direct_gap_eV": 0.55, "magnetic_order": "none"}, "structure": {"cell": {"a": 3.509, "c": 6.116}, "sites": [["Ca", "1a", 0, 0, 0], ["Zn", "2d", "1/3", "2/3", 0.3612], ["N", "2d", "1/3", "2/3", 0.7406]], "relaxed_in": "RPBE", "starting_structure": "a calculated one from the Materials Project", "before_relaxation": {"space_group": "P-3m1", "cell": {"a": 3.446, "c": 5.99}, "sites": [["Ca", "1a", 0, 0, 0], ["Zn", "2d", "1/3", "2/3", 0.362], ["N", "2d", "1/3", "2/3", 0.7384]]}}, "notes_on_the_results": {"notes": ["Relaxed CaZn₂N₂: space group P-3m1, 5 atoms in the primitive cell, 13.04 Å³ per atom, 5.06 g/cm³", "Neighbours: Ca has 6 N at 2.57 Å and 6 Zn at 3.00 Å [CaN₆ octahedron, angles 86 to 94°]. Zn has 4 N (3 at 2.12 and 1 at 2.32 Å), 3 Zn at 2.64 Å and 3 Ca at 3.00 Å [ZnN₄ tetrahedron]. N has 4 Zn (3 at 2.12 and 1 at 2.32 Å) and 3 Ca at 2.57 Å. The shortest Ca–Ca distance is 3.51 Å.", "Formation energy: −0.226 eV per atom, from fcc Ca (space group Fm-3m), hcp Zn (space group P6_3/mmc) and N₂ molecules.", "Magnetism: no moments survive from a start with parallel spins.", "Band gap (RPBE): 0.55 eV, direct, at Γ."]}, "run_times": {"this_calculation": ["RPBE single point, 2 runs (5 atoms): 3 s (196 k-points, spin-polarised) and 3 s (648 k-points) on 4 vCPUs (AMD EPYC).", "RPBE relaxation (5 atoms, 375 k-points, 8 steps): 4 s on 4 vCPUs (AMD EPYC).", "RPBE single point with band energies, 2 runs (5 atoms, 375 k-points): 3 s (bands at 4 k-points) and 4 s (bands at 237 k-points) on 4 vCPUs (AMD EPYC).", "Together these used 68 vCPU-seconds."]}}